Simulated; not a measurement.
{"title": "Diffusion of Si through Mo₂C, by Mo vacancies", "series": ["Guests in Mo₂C, on the Mo site", "Si in conducting carbides, on a metal's site"], "method": "Plane-wave PAW DFT in our DFT code, in a neutral periodic cell of the ideal crystal, of fixed size, at 0 K, with no zero-point energy or spin–orbit coupling. The learned potential PET-OMat-S 1.0 proposed starting structures, and gives none of the values. r²SCAN relaxed them with quicker settings: a 2×2×2 k-mesh, a smearing of 0.2 eV, coarser grids, larger cores for a host's late metals, and plane waves that fade out around 390 eV. r²SCAN's energies are single points at those structures, on a 6×6×5 mesh (interpolated from a coarser one) with that cutoff at 450 eV and a search for lower electronic and magnetic states, and are extrapolated from a smearing of 0.1 eV to none. PBEsol, RPBE and optB86b-vdW gave single points on the coarse mesh, with spin only where r²SCAN has moments and with those structures stretched to each one's own lattice, and take r²SCAN's correction for the mesh. HSE06 did likewise at r²SCAN's lattice, for r²SCAN's lowest form and highest saddle alone, though a hybrid on so coarse a mesh is unreliable in a conductor.", "search": "The potential found 67 forms and tried 144 paths between them. r²SCAN then made 21 relaxations, screened the saddles that could matter by single points, and made 18 climbing-image elastic bands, from bent starts. No saddle's vibrations were calculated. The search allows one vacancy, within 5.6 Å of the guest, and at most one host atom on a wrong site, so it leaves out clusters of vacancies. This is diffusion through the perfect lattice, while in a real film grain boundaries are often much faster.", "definitions": "The migration barrier is the highest saddle of the lowest path found on which the guest can travel without end, over the defect's lowest form. The pair has to travel as a whole, so the vacancy must also get round the guest, or leave it and come back. A binding energy is positive where the two attract. The activation energies are the highest saddle over the lone guest on its site, with and without the cost of making the vacancy, and hold at low temperature while few guests are paired. But where a vacancy costs less than the binding energy, most guests on these sites are paired in equilibrium, so the one with equilibrium vacancies counts from the pair, and equals the migration barrier. Clusters aren't allowed for. A guest that prefers another sort of site has to pay that difference too. A removed host atom goes to a reservoir at either of two limits. Each is where the host meets that pure element (body-centred cubic Mo; diamond) or, if that comes first, where the other element's vacancies cost nothing. Each method has its own limits, which are named as in r²SCAN. These are outer bounds, which ignore antisites, the host's other compounds and any that the guest would form. A relaxation volume is by how much the defect would swell the crystal at a fixed shape (which the bulk modulus also assumes), and directions are on the conventional cell's three axes.", "known_errors": "Against measurements, the main method's activation energies with equilibrium vacancies, taken at a pure element's chemical potential or midway between the two and not at these records' narrower limits, were 51% off on average (2.25 eV, and at worst 101% too high, for Mo in MoSi₂) for 10 cases in TiC, ZrC, NbC, NiAl, MoSi₂, TiSi₂, CoSi₂ and TiN, and 9 were too high. That misses our mark for the values. The other functionals erred alike. The cell's size and the search's limits explain a part. The rest, which wasn't tested, is probably that real samples are off stoichiometry, and diffuse by clusters of defects or along boundaries. So diffusion in a real film may be many decades faster. The barrier wasn't checked apart from the other terms. In tests, a final mesh 1.6 times as dense moved 9 barriers by 0.01 eV on average (0.4% of their size, and 0.03 eV at most), and 21 vacancies' formation energies by 0.03 eV on average (1.4% of their size, and 0.13 eV at most). Cells of twice the size moved 14 barriers by 0.09 eV on average (3.0% of their size, and 0.39 eV at most), and 12 vacancies' formation energies by 0.07 eV on average (2.3% of their size, and 0.29 eV at most). VASP in our DFT code's place moved 7 barriers by 0.01 eV on average (0.3% of their size, and 0.02 eV at most), and 4 vacancies' formation energies by 0.01 eV on average (0.3% of their size, and 0.02 eV at most). The search can miss a lower path or form. Of 53 routes that a test searched again, twice as hard and with other potentials, 4 ended with a saddle or a resting form over 0.1 eV lower, and 2 with one that much higher, by up to 23% of the barrier. Binding energies are less sure in proportion. The denser mesh moved 7 of them by 0.03 eV on average (9% of their size, and 0.06 eV at most), and the larger cells moved 10 by 0.04 eV (10%, and 0.14 eV at most).", "host": {"name": "Mo₂C", "structure": "anti-α-PbO₂ type", "space_group": "Pbcn (60)", "r²SCAN lattice constants, Å": [4.725, 6.052, 5.209], "r²SCAN bulk modulus, GPa": 308, "supercell": "144 sites, at least 12.05 Å from their images", "formation energy, eV per atom": {"r²SCAN": -0.17, "PBEsol": -0.2, "RPBE": -0.18, "optB86b-vdW": -0.19}, "r²SCAN mean Bader charges, e": {"Mo": 0.8, "C": -1.61}, "r²SCAN chemical potentials, in eV from the pure elements'": {"Mo-rich": {"Mo": 0.0, "C": -0.51}, "C-rich": {"Mo": -0.25, "C": 0.0}}}, "values": {"migration barrier, eV": {"r²SCAN": 2.96, "PBEsol": 2.92, "RPBE": 2.82, "optB86b-vdW": 2.91, "HSE06": 3.2}, "vacancy's formation energy, eV": {"against pure Mo": {"r²SCAN": 2.52, "PBEsol": 2.93, "RPBE": 2.46, "optB86b-vdW": 2.77}, "Mo-rich": {"r²SCAN": 2.52, "PBEsol": 2.93, "RPBE": 2.46, "optB86b-vdW": 2.77}, "C-rich": {"r²SCAN": 2.27, "PBEsol": 2.63, "RPBE": 2.19, "optB86b-vdW": 2.49}}, "activation energy with equilibrium vacancies, eV": {"Mo-rich": {"r²SCAN": 4.69, "PBEsol": 5.27, "RPBE": 4.57, "optB86b-vdW": 5.01}, "C-rich": {"r²SCAN": 4.44, "PBEsol": 4.97, "RPBE": 4.29, "optB86b-vdW": 4.73}}, "binding energy of the lowest pair, eV": {"r²SCAN": 0.79, "PBEsol": 0.58, "RPBE": 0.71, "optB86b-vdW": 0.68}, "activation energy at a fixed concentration of vacancies, eV": {"r²SCAN": 2.17, "PBEsol": 2.34, "RPBE": 2.11, "optB86b-vdW": 2.24}, "r²SCAN binding energy of a pair 4.23 Å apart, partly with the quicker settings, eV": -0.04, "the path's highest hop that moves the guest": {"in which": "an atom of Mo moves 3.01 Å and the guest moves 1.62 Å", "its top over the lowest pair, eV": {"r²SCAN": 2.96, "PBEsol": 2.92, "RPBE": 2.82, "optB86b-vdW": 2.91, "HSE06": 3.2}}, "directions": "That barrier is for travel along [0 0 1] or any equivalent. A vacancy that goes further than 5.6 Å from the guest wasn't tried, and might open more directions at that barrier.", "migration barrier in all three dimensions (an upper bound), eV": {"r²SCAN": 3.02, "PBEsol": 2.94, "RPBE": 2.93, "optB86b-vdW": 2.91}, "agreement": "r²SCAN, PBEsol, RPBE and optB86b-vdW put the migration barrier from 2.82 to 2.96 eV, a spread of 5% of r²SCAN's value."}, "rates": {"about": "Each is log₁₀ of a rate in s⁻¹, as ν exp(−E/kT) with that functional's energy. ν is 3.9 THz, the frequency in a sine-shaped well of the limiting hop's r²SCAN height, length and mass. That leaves out the entropy and the number of equivalent hops, which can add two or more decades, and an error of 0.1 eV is 0.75 decades at 400 °C.", "one pair's passages over the highest saddle": {"100 °C": {"r²SCAN": -27.4, "PBEsol": -26.9, "RPBE": -25.4, "optB86b-vdW": -26.8}, "400 °C": {"r²SCAN": -9.6, "PBEsol": -9.3, "RPBE": -8.5, "optB86b-vdW": -9.2}, "800 °C": {"r²SCAN": -1.3, "PBEsol": -1.1, "RPBE": -0.6, "optB86b-vdW": -1.1}}}, "the lowest form, in r²SCAN": {"form": "The guest lies off the sites, 1.52 Å from the nearest. Empty sites: Mo (1.5 Å from the guest), Mo (1.5 Å from the guest).", "guest's nearest atoms' distances, Å": {"C": [1.92], "Mo": [2.43, 2.43]}, "guest's Bader charge, e": 0.79, "guest's Bader volume, Å³": 13.0, "guest's moment, μB": 0.0, "relaxation volume, Å³": -4.0, "atoms around the guest (x y z from it, Å)": "C 0.00 -1.92 0.00; Mo -1.25 1.10 -1.77; Mo 1.26 1.10 1.76; C -2.38 1.01 0.00; C 2.40 1.01 0.00; Mo -1.17 -1.96 -1.68; Mo 1.18 -1.96 1.67; Mo -1.18 2.53 0.87; Mo 1.19 2.53 -0.87; C -2.30 -0.46 2.57; C 2.31 -0.46 -2.58"}, "the highest saddle, in r²SCAN": {"on a hop in which": "an atom of Mo moves 3.01 Å and the guest moves 1.62 Å", "guest's nearest atoms' distances, Å": {"C": [2.0, 2.08, 2.12], "Mo": [2.41, 2.52, 2.57]}, "guest's Bader charge, e": 1.09, "guest's Bader volume, Å³": 9.7, "guest's moment, μB": 0.0, "relaxation volume, Å³": -4.3, "atoms around the guest (x y z from it, Å)": "C -0.75 0.30 1.83; C 1.63 -1.08 -0.70; C -0.82 1.81 -0.73; Mo 2.22 0.91 -0.29; Mo -1.97 -1.24 0.97; Mo -1.98 0.30 -1.62; Mo 0.42 -2.74 0.11; Mo 0.43 -1.23 -2.45; Mo -2.00 1.80 0.98; Mo 0.38 1.85 -2.44; Mo 0.34 -1.29 2.80; Mo 0.49 1.74 2.68; Mo 0.46 3.26 0.15; Mo 2.84 -1.38 1.00; C -0.76 0.30 -3.34; C -3.15 -1.24 -0.76"}, "path": {"about": "Energies here are r²SCAN's with the quicker settings, over form A, which is the lowest with the final ones. These hops can be repeated without end, and each round advances the guest by 2.6 Å along [0 0 1] on average.", "forms": {"A": {"energy, eV": 0.0, "form": "The guest lies off the sites, 1.52 Å from the nearest. Empty sites: Mo (1.5 Å from the guest), Mo (1.5 Å from the guest)."}, "B": {"energy, eV": 0.76, "form": "The guest is on a site of Mo, 0.32 Å from its centre. Empty site: Mo (3.2 Å from the guest)."}, "C": {"energy, eV": 0.53, "form": "The guest is on a site of Mo, 0.5 Å from its centre. Empty site: Mo (2.5 Å from the guest)."}, "D": {"energy, eV": 0.45, "form": "The guest lies off the sites, 1.55 Å from the nearest. Empty sites: Mo (1.5 Å from the guest), Mo (1.7 Å from the guest)."}, "E": {"energy, eV": 0.53, "form": "The guest is on a site of Mo, 0.32 Å from its centre. Empty site: Mo (2.8 Å from the guest)."}}, "hops": [{"from": "A", "to": "B", "in which": "an atom of Mo moves 3.01 Å and the guest moves 1.62 Å", "top, eV": 2.95}, {"from": "B", "to": "C", "in which": "an atom of Mo moves 2.83 Å", "top, eV": 2.25}, {"from": "C", "to": "D", "in which": "the guest moves 1.11 Å", "top, eV": 0.58}, {"from": "D", "to": "E", "in which": "the guest moves 1.41 Å", "top, eV": 0.59}, {"from": "E", "to": "A", "in which": "an atom of Mo moves 3.1 Å and the guest moves 1.34 Å", "top, eV": 2.7}]}, "run_times": ["r²SCAN relaxation of the perfect supercell, in our DFT code (144 atoms): 133 s on 16 vCPUs (AMD EPYC).", "r²SCAN single points at the full cutoff, on the fine mesh with a search for lower electronic states, and on the coarse mesh, in our DFT code, 5 runs (143 to 144 atoms): 492 to 2,147 s each on 32 vCPUs (AMD EPYC, Intel Xeon).", "single points in PBEsol, RPBE, optB86b-vdW, in our DFT code, 4 runs (143 to 144 atoms): 334 to 1,751 s each on 8 vCPUs (AMD EPYC, Intel Xeon).", "relaxations of a reference crystal or molecule in each functional, in our DFT code, 8 runs (1 to 12 atoms): 5 to 66 s each on 8 vCPUs (AMD EPYC, Intel Xeon).", "a search for forms and paths with the learned potential PET-OMat-S 1.0, which only proposes structures (143 atoms): 1,328 s on 8 vCPUs (AMD EPYC).", "a stretch of the search for the lowest path, which is many r²SCAN relaxations and elastic bands, in our DFT code, 9 runs (143 atoms): 6 to 3,843 s each on 16 vCPUs (Intel Xeon).", "r²SCAN single points at the full cutoff, on the fine mesh with a search for lower electronic states, and on the coarse mesh, in our DFT code, 2 runs (143 atoms): 1,387 to 1,535 s each on 16 vCPUs (AMD EPYC, Intel Xeon).", "single points in HSE06, in our DFT code (143 atoms): 84 s on one H100.", "a search for single sites' forms with the learned potential PET-OMat-S 1.0, which only proposes structures, 2 runs (143 to 144 atoms): 121 to 343 s each on 4 vCPUs (AMD EPYC, Intel Xeon).", "r²SCAN relaxations of one site, in our DFT code, 2 runs (143 to 144 atoms): 140 to 1,645 s each on 8 vCPUs (AMD EPYC, Intel Xeon)."]}